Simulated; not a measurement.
{"formula": "Tl2Sc2NpS6", "space_group": "C2/m", "property": "orbital make-up of the electronic states", "method": {"name": "r²SCAN+rVV10, with Löwdin's projections of the states", "program": "our DFT code", "known_error": "In our tests on 61 crystals, our DFT code and VASP agreed within 0.05 eV on a centre and 1 point on a share nine times in ten, but another choice of orbitals often changes a share by 10 to 60% of itself, and typically moves a centre by 0.1 eV, or by 0.3 for an early metal's d and 0.7 for a metal's p."}, "notes": ["Our DFT code projects the states on free atoms' orbitals, made orthogonal by Löwdin's method, and our own script averages over energy, so counts and shares are approximate.", "A shell's centre is the mean energy of the middle 80% of its filled states, over all its element's atoms, and its marks are the means around their 10% and 90% points. Its count includes its share of the bonds, so a formally empty shell has one too.", "Energies are from the valence-band top, and states are counted down to −12 eV, or −17 for Tl 6s, Tl 6p, Sc 3d, Np 6d and S 3p. A shell may have gaps between its marks, so its centre is a mean and needn't be a level. Weight in a distant band can pull a mark far out, and the centre too.", "In reality the 5f states of Np are much changed by spin–orbit coupling and by correlation, which are left out, so their figures are only a rough guide.", "The shares of the highest filled and the lowest empty state are means over any states that are degenerate with them. Those within 0.3 eV can differ, since a flatter band nearby can outweigh that state.", "The rest of the states lies in shells that aren't named, such as most elements' outer s, or in no orbital, as between the atoms. Most metals' empty p shells aren't projected on, so their neighbours' counts and shares take in part of that weight.", "The d shells of Sc and Np are wide enough to take in part of the neighbours' states, so their weight in the filled states can be too high.", "These states are calculated without spin–orbit coupling, which would split Tl 6p.", "The remaining notes are on the crystal's structure and ground state.", "A partly filled 5f shell has several states in r²SCAN, and a calculation can end in one that is up to 0.1 eV per atom above the lowest, with another gap and another ranking of the magnetic orders.", "The ground state's moments on neptunium are the spins alone, without the orbital moments that spin–orbit coupling brings. The real moments on neptunium, and their order, may be quite different, or they may vanish.", "r²SCAN puts the filled 5f levels of neptunium too high and the empty ones too low, so the real gap may be much wider than r²SCAN's.", "With spin–orbit coupling a gap in r²SCAN+rVV10 is usually too narrow, so it needn't be nearer the real one than the gap without.", "r²SCAN+rVV10 can choose the wrong magnetic order, or give one to a crystal that really has none."], "caution": "The crystal's structure or ground state is in some doubt; see the notes after the results.", "values": {"filled_shells": {"Tl 6s": {"electrons_per_atom": 1.9, "centre_eV": -4.07, "lower_mark_eV": -5.7, "upper_mark_eV": -0.9}, "Tl 6p": {"electrons_per_atom": 0.9, "centre_eV": null, "lower_mark_eV": null, "upper_mark_eV": -1.6}, "Sc 3d": {"electrons_per_atom": 1.6, "centre_eV": null, "lower_mark_eV": null, "upper_mark_eV": -1.2}, "Np 6d": {"electrons_per_atom": 2.4, "centre_eV": null, "lower_mark_eV": null, "upper_mark_eV": -1.6}, "Np 5f": {"electrons_per_atom": 3.9, "centre_eV": -0.59, "lower_mark_eV": -2.0, "upper_mark_eV": -0.1}, "S 3p": {"electrons_per_atom": 4.6, "centre_eV": -2.19, "lower_mark_eV": -3.8, "upper_mark_eV": -0.9}}, "shares_within_0.3_eV_of_the_valence_band_top_percent": {"Np 5f": 70, "S 3p": 22, "Tl 6s": 3, "Sc 3d": 2, "Tl 6p": 1, "the rest": 1}, "shares_within_0.3_eV_of_the_conduction_band_bottom_percent": {"Np 5f": 72, "Sc 3d": 14, "S 3p": 9, "Tl 6p": 2, "the rest": 3}, "shares_of_the_highest_filled_state_percent": {"Np 5f": 51, "S 3p": 38, "Tl 6s": 7, "Sc 3d": 2, "the rest": 1}, "shares_of_the_lowest_empty_state_percent": {"Np 5f": 74, "Sc 3d": 16, "S 3p": 4, "Tl 6p": 3, "the rest": 3}}, "structure": {"cell": {"a": 6.597, "b": 11.482, "c": 7.794, "beta": 106.4}, "sites": [["Tl", "4g", 0, 0.1656, 0], ["Sc", "4h", 0, 0.333, 0.5], ["Np", "2c", 0, 0, 0.5], ["S", "4i", 0.2795, 0, 0.3083], ["S", "8j", 0.234, 0.1717, 0.6913]], "relaxed_in": "r²SCAN+rVV10", "starting_structure": "a calculated one from the Alexandria database"}, "ground_state": {"method": "r²SCAN+rVV10", "program": "our DFT code", "energy_above_hull_meV_per_atom": 22, "magnetic_order": "antiferromagnetic", "kind_of_order_is_decided_in_this_method": false}, "notes_on_the_results": {"notes": ["Part of Tl 6p lies far down, among the s bands, which pull its lower mark down to −12.0 eV, and can pull its centre too, which comes out at −4.57 eV, so neither is given as a value.", "Part of Sc 3d lies far down, among the s bands, which pull its lower mark down to −8.9 eV, and can pull its centre too, which comes out at −2.60 eV, so neither is given as a value.", "Part of Np 6d lies far down, among the s bands, which pull its lower mark down to −12.1 eV, and can pull its centre too, which comes out at −4.46 eV, so neither is given as a value.", "The remaining notes are on the crystal's structure and ground state.", "The magnetic order is undecided, since the orders that were compared may have ended in different structures or states."]}, "run_times": {"this_property": ["Our DFT code, r²SCAN+rVV10 single point with density of states (22 atoms, 48 k-points, 360-point k-mesh for the density of states, spin-polarised): 6.8 min on 16 vCPUs (Intel Xeon)."]}}